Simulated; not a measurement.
{"formula": "Li2W2O7", "space_group": "P-1", "property": "point defect", "of": {"defect": "Zn on Li's site", "site": ["Li", "2i", 0.1409, 0.5024, 0.7666]}, "method": {"name": "r²SCAN supercell at one k-point, searched from several starting structures in PBEsol, relaxed in VASP, given its energies by single points in our DFT code, corrected for its size, and set against HSE06's band edges", "program": "VASP 6.6.1 for the supercells' structures, with our DFT code for their energies, our DFT code for the band edges and the permittivity, and pydefect 0.10.1 for the correction", "known_error": "Twenty donors' levels were 0.15 eV from measured ones on average, but the seven deeper than 0.1 eV were 0.4 off and the worst 1.4; formation energies were 0.5 eV off for Schottky and Frenkel pairs, nearly all in halides, and a like calculation of neutral oxygen vacancies was 0.8 eV off. All those tests but the oxygen vacancies' had VASP's energies for the supercells, and not our DFT code's. The cells weren't relaxed again in our DFT code, which would usually change the energies only slightly. A capture's relaxation and emission peak are more sensitive to that."}, "notes": ["Charges from +1 to −1 were calculated, in a supercell of 88 atoms whose images lie 9.6 Å apart. There, at one mean-value k-point, away from Γ, VASP relaxed eleven defect structures with PBEsol, and then, with r²SCAN, the best at each charge that the defect held. A relaxation stops, often at its first step in the second functional, once it is predicted to gain under 4 meV more in the first or 8 meV in the second, and that gain is counted. One that runs out of steps may have up to 50 meV left. The size correction (after Kumagai and Oba) uses a static permittivity of 5.9 to 11.6 by axis. Of two sites it is on the one that is lowest at a charge of +1, by 0.11 eV in PBEsol. Its other charges were started only there, and on another site its levels may differ.", "Only the nearest neighbours are listed, so longer bonds may be left out. In such a compound of W, HSE06's gap may be too wide as well as too narrow, and the levels' depths err with it. The edges' error also passes into the formation energies of charged states, and of those with a shallow or localised carrier.", "The remaining notes are on the crystal's structure and ground state.", "In a wide-gap oxide of Ti, V, Nb, Ta, Mo or W, the gap in r²SCAN is typically 0 to 15% below the measured edge of absorption, by our tests."], "caution": "Some of these results are doubtful; see the notes after them.", "structure": {"cell": {"a": 5.06, "b": 7.049, "c": 8.33, "alpha": 69.66, "beta": 77.44, "gamma": 84.82}, "sites": [["Li", "2i", 0.3093, 0.2394, 0.4046], ["Li", "2i", 0.1409, 0.5024, 0.7666], ["W", "2i", 0.1873, 0.9507, 0.8354], ["W", "2i", 0.3017, 0.7466, 0.3221], ["O", "2i", 0.0497, 0.1063, 0.6323], ["O", "2i", 0.0799, 0.7118, 0.8679], ["O", "2i", 0.1801, 0.9144, 0.0749], ["O", "2i", 0.1789, 0.5217, 0.3201], ["O", "2i", 0.3553, 0.6868, 0.5362], ["O", "2i", 0.3529, 0.2522, 0.7999], ["O", "2i", 0.4607, 0.0623, 0.266]], "relaxed_in": "r²SCAN", "starting_structure": "a calculated one from the Materials Project"}, "values": {"host_band_gap_eV": 5.11, "stable_charges": [1, 0], "further_charges_may_be_stable": true, "transition_levels": [{"charges": "+1/0", "above_valence_band_eV": 3.72, "below_conduction_band_eV": 1.39, "kind": "electron localised at the defect"}], "formation_energy_with_fermi_level_at_valence_band_top_eV": {"+1": -3.12, "0": 0.6}, "formation_energy_with_fermi_level_in_mid_gap_eV": -0.56, "growth_for_these_energies": {"favours_the_defect": "most", "chemical_potentials_from_elements_at_0_K_eV": {"Zn": -1.05, "Li": -2.56}, "in_equilibrium_with": ["solid Li₂WO₄ from the Materials Project", "solid W₁₇O₄₇ from the Materials Project", "solid Li₂ZnW₂O₈ from OQMD"]}, "unpaired_electrons": {"+1": 0, "0": 1}, "capture_of_a_carrier": {"charge_before": 0, "captures": "hole", "zero_phonon_line_eV": 3.72, "relaxation_energy_eV": 1.04, "mean_phonon_energy_meV": 77, "huang_rhys_factor": 13.5, "classical_barrier_to_nonradiative_capture_eV": 1.72, "emission_peak_if_radiative_eV": 2.68, "emission_width_at_300_K_eV": 0.7}}, "ground_state": {"method": "r²SCAN", "program": "our DFT code", "energy_above_hull_meV_per_atom": 0, "magnetic_order": "none"}, "notes_on_the_results": {"notes": ["Aligned by the mean electrostatic potential, HSE06's valence-band top lies 0.71 eV below r²SCAN's, and its conduction-band bottom 0.43 eV above r²SCAN's, whose gap is 3.96 eV with the supercell's settings. These values leave out spin–orbit coupling, which narrows the ground state's gap by 0.03 eV. Unless it is said below, a deep level stays put while those edges move, so its depth changes by that edge's shift.", "The formation energies and levels are from single points in our DFT code with r²SCAN, at the same k-point, on the structures that VASP relaxed: the perfect cell's and the defect's at charges of +1 and −1, and also as the trapped electron distorts it. The elements' energies are our DFT code's too, as the chemical potentials are. The structures, the spins, the orbitals that decide which states count and the relaxation that follows a capture are VASP's. So are r²SCAN's own gap and band edges above, and the energy by which the perfect crystal traps a carrier, which therefore compares only roughly with the energies here.", "At the level (+1/0) the electron is localised on a single W (one with 6 O neighbours). Its energy is taken from the orbital that it fills, in the distorted cell with that orbital empty, since r²SCAN would spread it out, and moves with the conduction-band bottom from r²SCAN to HSE06. It isn't known whether the defect can turn negative, since no starting structure put a second electron into the first one's distortion.", "At a charge of +1, it has 4 O at 1.89 to 2.05 Å, where Li had 4 O at 1.91 to 2.04 Å. At a charge of 0 the defect has the localised electron. 68% of its orbital is on one W, with 9% on one O nearby. The W's 6 bonds to O, of 1.73 to 2.24 Å, change by between −0.04 and +0.12 Å.", "At a charge of 0 the defect can capture a hole from the valence-band top, which frees 3.72 eV. The atoms then move, by 2.7 amu^½ Å in mass-weighted distance, and give 1.04 eV to phonons, so the emission peaks at 2.68 eV. Of that relaxation, 0.34 eV is the correction for the cell's size, mostly for the ions' polarisation beyond it. The motion and its forces are only those within the cell. By the forces that set off that motion, the phonons' mean energy is 77 meV, and so the Huang–Rhys factor is 14. That makes the band 0.67 eV wide at half its height in the cold, and 0.70 eV at 300 K. The two states' parabolas cross 1.7 eV up, which is the classical barrier to capture without light. Any error in HSE06's gap passes into these energies. Stiff modes rule the phonons' mean energy, so the Huang–Rhys factor is a lower bound. The hole is taken from its band's edge, though by this method it first traps itself in this crystal, by 0.91 eV, which would lower the zero-phonon line by as much. In our tests in GaN, this method's emission peaks were 0.15 to 0.9 eV too low.", "At a charge of −1 the extra electrons spread widely from each of the search's usual starting structures that settled in PBEsol, whose conduction band lies too low. A DX centre isn't ruled out.", "These further numbers aren't settled. A state at a charge of −1 isn't counted, since this method can't put a further, loosely held electron on the same footing as the trapped first one. If it is counted, then by r²SCAN's own states, at +1 and −1, without the trapped one, (+1/−1) lies 0.10 eV below the conduction-band bottom. A carrier in a wide orbital is counted from its band edge there, and moves with it from r²SCAN to HSE06. The energy of so spread an electron depends on the cell. At its one k-point, the perfect crystal's lowest empty level lies 0.03 eV above the conduction-band bottom.", "By this method an electron also traps itself in the perfect crystal, by 0.77 eV, so no more than the rest of its depth binds it to the defect.", "O₂ is taken as no richer than at 1000 K and 1 bar, and all else is at 0 K. With the Fermi level less than 3.12 eV above the valence-band top its energy is below zero, so it would form until it had pushed the Fermi level back.", "The remaining notes are on the crystal's structure and ground state.", "The crystal's relaxation moved far from the starting structure."]}, "run_times": {"this_property": ["Our DFT code, r²SCAN single point (22 atoms, 45 k-points): 18 s on 4 vCPUs (AMD EPYC).", "Our DFT code, HSE06 single point with band energies (22 atoms, 24 k-points, bands at 4 k-points): 87 s on 16 vCPUs (AMD EPYC).", "Our DFT code, r²SCAN single point with band energies (22 atoms, 72 k-points, bands at 4 k-points): 10 s on 16 vCPUs (AMD EPYC).", "Our DFT code, r²SCAN DFPT Γ-point phonons, permittivity and Born charges with their ground state (22 atoms, 45 k-points, further k-points of its own for the field's response): 45 s on 16 vCPUs (AMD EPYC).", "pydefect, finite-size charge corrections, 18 runs: 2 to 5 s each on 4 vCPUs (AMD EPYC), summing to 52 s.", "Our DFT code, r²SCAN single point, 4 runs (88 atoms, 1 k-point): from 14 s to 46 s (charged cell) on 4 vCPUs (Intel Xeon), summing to 2.4 min.", "Our DFT code, r²SCAN single point with band energies (22 atoms, 72 k-points, bands at 14 k-points): 26 s on 4 vCPUs (Intel Xeon).", "Its runs, timed or not, include those on the perfect crystal, and any on an element, but not those behind its hull of competing phases."]}}